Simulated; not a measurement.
{"formula": "SrYIO6", "space_group": "P-31c", "property": "spin–orbit splittings at the band edges", "method": {"name": "r²SCAN with spin–orbit coupling", "program": "dft", "known_error": "In our tests on 11 semiconductors with no atom heavier than tellurium, r²SCAN's split-off energies were typically 5% under the measured ones (in Carrier and Wei, arXiv:cond-mat/0403409), while its gaps are usually too narrow, and its spin splittings have had only one test against measurement (Sakano et al., arXiv:1205.3005)."}, "notes": ["The bands, and so the gap, were made self-consistent with spin–orbit coupling, with no atom moved.", "The crystal has an inversion, which with time reversal keeps every level twofold, so no band's spins are split.", "The remaining notes are on the crystal's structure and ground state.", "The gap in r²SCAN is typically 20 to 30% too narrow, by our tests."], "values": {"r²SCAN_gap_without_the_coupling_eV": 3.41, "r²SCAN_gap_with_the_coupling_eV": 3.42, "valence_top_at": "M", "conduction_bottom_at": "Γ", "valence_spin_splitting_meV": 0, "valence_spin_splitting_coefficient_α_eV_Å": 0, "conduction_spin_splitting_meV": 0, "conduction_spin_splitting_coefficient_α_eV_Å": 0}, "structure": {"cell": {"a": 5.61, "c": 10.104}, "sites": [["Sr", "2b", 0, 0, 0], ["Y", "2c", "1/3", "2/3", 0.25], ["I", "2d", "2/3", "1/3", 0.25], ["O", "12i", 0.0503, 0.3965, 0.6443]], "relaxed_in": "r²SCAN", "starting_structure": "a calculated one from the Alexandria database"}, "ground_state": {"method": "r²SCAN", "program": "dft", "energy_above_hull_meV_per_atom": 21, "magnetic_order": "none"}, "notes_on_the_results": {"notes": ["Without the coupling, neither edge is a threefold level that lies clear of the other bands, so no split-off energy is given."]}, "run_times": {"this_property": ["r²SCAN+SOC single point with band energies (18 atoms, 48 k-points, with a search for the band edges over many further k-points): 6 s on 16 vCPUs (AMD EPYC)."]}}